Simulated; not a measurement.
{"formula": "Ta3Ni5Sb5", "space_group": "C2", "property": "Mössbauer parameters", "of": {"nucleus": "121Sb"}, "method": {"name": "r²SCAN", "program": "dft", "known_error": "In our tests its isomer shifts missed 16 measured ones by 0.5 mm/s on average, and its quadrupole couplings missed 83 measured ones of various elements, three of them Sb's, by 10% in the median."}, "notes": ["The parameters are for atoms at rest. Velocities are for the γ ray of 37.13 keV. The coupling is eQVzz, for the ground level's tabulated quadrupole moment Q of −543 mb (Stone, IAEA, INDC(NDS)-0833, 2021). A site's number counts its element's sites in the structure's order.", "The isomer shift is against InSb, from the density at the nucleus by a straight line that is fitted to the measured shifts of 16 sites. In our tests that line put InSb itself at +0.47 mm/s, and not at zero. How well it ranks similar crystals hasn't been tested.", "Spin–orbit coupling is left out, which can move the gradients at and beside Ta and Sb. In our tests it moved some heavy elements' by next to nothing, and Bi's in Bi₂Se₃ by over half.", "Where the asymmetry is near 1, the signs and Vzz's axis say little."], "caution": "The crystal's structure or ground state is in some doubt; see the notes after the results.", "values": {"sites": {"Sb1": {"isomer_shift_mm_per_s": 2.53, "quadrupole_coupling_mm_per_s": -1.73, "Vzz_1e21_V_per_m2": 3.95, "asymmetry": 0.33, "Vzz_axis": "at 63° to its shortest bond (to Ni)"}, "Sb2": {"isomer_shift_mm_per_s": 1.8, "quadrupole_coupling_mm_per_s": 4.75, "Vzz_1e21_V_per_m2": -10.8, "asymmetry": 0.88, "Vzz_axis": "at 31° to its shortest bond (to Ni)"}, "Sb3": {"isomer_shift_mm_per_s": 1.97, "quadrupole_coupling_mm_per_s": 4.25, "Vzz_1e21_V_per_m2": -9.7, "asymmetry": 0.9, "Vzz_axis": "at 52° to its shortest bond (to Ni)"}}, "mean_isomer_shift_mm_per_s": 2.01}, "structure": {"cell": {"a": 13.029, "b": 5.945, "c": 9.246, "beta": 134.89}, "sites": [["Ta", "2a", 0, 0, 0], ["Ta", "4c", 0.1973, 0.993, 0.7983], ["Ni", "2b", 0, 0.2108, 0.5], ["Ni", "4c", 0.1092, 0.7587, 0.9156], ["Ni", "4c", 0.1968, 0.243, 0.2796], ["Sb", "2a", 0, 0.5012, 0], ["Sb", "4c", 0.1145, 0.9893, 0.407], ["Sb", "4c", 0.1781, 0.4927, 0.7752]], "relaxed_in": "r²SCAN", "starting_structure": "a calculated one from the Open Quantum Materials Database"}, "ground_state": {"method": "r²SCAN", "program": "dft", "energy_above_hull_meV_per_atom": 0, "magnetic_order": "none"}, "notes_on_the_results": {"notes": ["By Löwdin's projections, Sb1's valence shell holds 1.55 s and 3.72 p electrons, of which the p orbital along the axis of Vzz holds 1.24 electrons, and the two across it 1.24 each on average; Sb2's valence shell holds 1.61 s and 3.72 p electrons, of which the p orbital along the axis of Vzz holds 1.29 electrons, and the two across it 1.21 each on average; Sb3's valence shell holds 1.59 s and 3.67 p electrons, of which the p orbital along the axis of Vzz holds 1.28 electrons, and the two across it 1.20 each on average. These counts move charge from anions to cations, so they compare only between sites with like neighbours, and to about 0.03 electron. In our tests an imbalance of under 0.2 electron followed the gradient poorly. In a few test crystals an s electron was worth about −19 mm/s of shift, and a p electron +1.", "The remaining notes are on the crystal's structure and ground state.", "Without spin–orbit coupling, a narrow gap in r²SCAN of a compound of Sb, Te, Hg or Tl can be too wide as well as too narrow."]}, "run_times": {"this_property": ["r²SCAN single point with electric field gradients (13 atoms, 160 k-points): 57 s on 4 vCPUs (AMD EPYC).", "r²SCAN single point (13 atoms, 160 k-points): 1.7 min on 4 vCPUs (AMD EPYC).", "Together these used 11 vCPU-minutes."]}}